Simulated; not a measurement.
{"formula": "ZnZrF6", "space_group": "R-3", "property": "lattice thermal conductivity", "of": {"temperature_K": 300}, "method": {"name": "the phonons' Boltzmann equation with three-phonon, four-phonon and isotope scattering, and wave-like tunnelling between branches, on forces from r²SCAN", "program": "The DFT code, phono3py 4.13 and FourPhonon 1.3, with our own scripts for the force constants", "known_error": "In our test of r²SCAN near 300 K on 7 crystals with such strongly damped phonons, it was typically a factor of 1.4 from the measured value, and mostly too low."}, "notes": ["The crystal is taken as perfectly ordered, and any mixing of its elements on one kind of site, as in a solid solution, would usually lower the conductivity, and greatly if their masses differ widely.", "The conductivity is a mean over directions, for the perfect lattice as it is at 0 K, whether or not that survives to this temperature.", "The force constants were fitted to the forces in 170 randomly displaced supercells, with Born charges found by perturbation theory with r²SCAN.", "The strongest bonds set the cubic forces' share, which says little of a loosely held atom.", "The carriers' medians are weighted by the heat that each mode carries, and that of the free path needn't be the product of the other two. These medians follow whichever modes still carry the heat, so more scattering can raise them.", "Branches are counted from the lowest at each wavevector.", "The phonons' mesh has 1,089 wavevectors, and a listed mode's share of the heat is that of all its equivalent wavevectors together. The modes nearest Γ also stand for the longer waves that the mesh misses, so their shares, and those of the lowest frequencies, depend on the mesh. The four-phonon rates are sampled at random, so the lifetime and share of a mode that is scattered mostly that way can be far off.", "Tunnelling between branches is in the conductivity, and is left out of the shares of the heat and of the medians.", "Wavevectors q are in the reciprocal axes of the conventional cell.", "The remaining notes are on the crystal's structure and ground state.", "The gap of a halide in r²SCAN is typically 25 to 35% too narrow, by our tests."], "caution": "Some of these results are doubtful; see the notes after them.", "values": {"conductivity_W_per_m_K": 2.8, "conductivity_by_axis_W_per_m_K": {"a": 2.5, "b": 2.5, "c": 3.4}, "isotopically_pure_conductivity_W_per_m_K": 2.8, "conductivity_in_100_nm_grains_W_per_m_K": 2.5, "conductivity_by_axis_within_one_100_nm_grain_W_per_m_K": {"a": 2.3, "b": 2.3, "c": 2.9}, "frequency_below_which_heat_is_carried_in_100_nm_grains_cm-1": {"50%": 65, "90%": 200}, "percent_of_heat_by_the_lowest_three_branches_in_100_nm_grains": 74, "lattice_thermal_diffusivity_mm2_per_s": 1.2, "isochoric_heat_capacity_MJ_per_m3_K": 2.41, "heat_carriers": {"median_free_path_nm": 7.1, "median_speed_km_per_s": 2.4, "median_lifetime_ps": 2.9, "percent_of_heat_capacity_that_carries_half_the_heat": 3.4}, "frequency_below_which_heat_is_carried_cm-1": {"50%": 61, "90%": 181}, "percent_of_heat_by_frequency_cm-1": {"0 to 25": 15, "25 to 50": 22, "50 to 75": 28, "75 to 100": 12, "100 to 125": 4, "125 to 150": 4, "150 to 175": 3, "175 to 200": 2, "200 to 225": 2, "225 to 250": 2, "over 250": 5}, "percent_of_heat_by_branch": {"1": 32, "2": 28, "3": 17, "4": 2, "5": 2, "6": 2, "7 to 24": 17}, "modes_that_carry_the_most_heat": [{"branch": 2, "at": "q = (1/11, 0, 0)", "equivalent_wavevectors": 6, "frequency_cm-1": 17, "speed_km_per_s": 3.0, "lifetime_ps": 28, "percent_of_heat": 3.4}, {"branch": 1, "at": "q = (1/11, 0, 0)", "equivalent_wavevectors": 6, "frequency_cm-1": 14, "speed_km_per_s": 2.9, "lifetime_ps": 25, "percent_of_heat": 2.8}, {"branch": 3, "at": "q = (1/11, 0, 0)", "equivalent_wavevectors": 6, "frequency_cm-1": 23, "speed_km_per_s": 4.1, "lifetime_ps": 10, "percent_of_heat": 2.3}, {"branch": 2, "at": "q = (0, 1/11, 1/3)", "equivalent_wavevectors": 6, "frequency_cm-1": 25, "speed_km_per_s": 3.0, "lifetime_ps": 17, "percent_of_heat": 2.2}, {"branch": 3, "at": "q = (0, 0, 1/3)", "equivalent_wavevectors": 2, "frequency_cm-1": 33, "speed_km_per_s": 4.0, "lifetime_ps": 16, "percent_of_heat": 1.7}, {"branch": 1, "at": "q = (0, 1/11, 1/3)", "equivalent_wavevectors": 6, "frequency_cm-1": 21, "speed_km_per_s": 2.2, "lifetime_ps": 19, "percent_of_heat": 1.3}, {"branch": 1, "at": "q = (1/11, 0, 1/3)", "equivalent_wavevectors": 6, "frequency_cm-1": 19, "speed_km_per_s": 1.9, "lifetime_ps": 22, "percent_of_heat": 1.1}, {"branch": 2, "at": "q = (2/11, −1/11, 1/3)", "equivalent_wavevectors": 6, "frequency_cm-1": 34, "speed_km_per_s": 3.3, "lifetime_ps": 8.6, "percent_of_heat": 1.0}], "heat_capacity_weighted_anharmonic_linewidth_percent_of_frequency": 4.8, "cubic_forces_at_classical_thermal_displacements_percent_of_harmonic": 21, "four_phonon_percent_of_heat_carrying_phonons_scattering": 19, "tunnelling_percent_of_conductivity": 16}, "structure": {"cell": {"a": 5.379, "c": 14.042}, "sites": [["Zn", "3a", 0, 0, 0], ["Zr", "3b", 0, 0, 0.5], ["F", "18f", 0.0004, 0.4009, 0.7503]], "relaxed_in": "r²SCAN", "starting_structure": "a calculated one from the Open Quantum Materials Database"}, "ground_state": {"method": "r²SCAN", "program": "dft", "energy_above_hull_meV_per_atom": 15, "magnetic_order": "none"}, "notes_on_the_results": {"notes": ["The conductivity would be 22% higher without four-phonon scattering, and 2% lower in the relaxation-time approximation.", "Our own correction for the longest sound waves, which phono3py's mesh samples poorly, gives 7% of the conductivity.", "The grains' walls are taken to scatter every phonon. The conductivity in grains includes 0.43 W/(m K) of tunnelling, which was calculated again with the walls' scattering added to the modes' widths. The values by axis within one grain include tunnelling.", "Tunnelling isn't calculated again for the mean values without four-phonon scattering and with one isotope of each element, but is held at 0.43 W/(m K).", "By the fitted force constants, the lowest optical mode at Γ is 88 cm⁻¹, with 100% of its kinetic energy on F; and the lowest mode of the waves that double the cell, at q = (0, 1/2, 1), is 49 cm⁻¹, with 36% of its kinetic energy on Zr, 34% on F and 30% on Zn. A mode can be low because its atoms are heavy, so these shares needn't show which atom is held most loosely.", "At 300 K its phonons are strongly damped. Heat then also shifts their frequencies, which is left out, and can change the value by a third or more.", "A separate calculation of its harmonic spectrum, by frozen waves, found no imaginary mode at its own wavevectors."]}, "run_times": {"this_property": ["Drawing of randomly displaced supercells: 2 s on 4 vCPUs (Intel Xeon).", "r²SCAN single point, 172 runs: from 6 s (24 atoms, 9 k-points) to 26 s (40 atoms, 9 k-points) on 4 vCPUs (Intel Xeon), summing to 39 min.", "r²SCAN single point, 2 runs (40 atoms, 12 k-points): 10 s each on 16 vCPUs (Intel Xeon).", "r²SCAN DFPT permittivity and Born charges with their ground state (8 atoms, 98 k-points, further k-points of its own for the field's response): 5 s on 16 vCPUs (Intel Xeon).", "phono3py and FourPhonon, phonon Boltzmann transport with three-phonon scattering and randomly sampled four-phonon processes, after a fit of force constants to given forces (8 atoms, 1,089 three-phonon q-points): 2.8 min on 16 vCPUs (Intel Xeon).", "Together these used 3.5 vCPU-hours."]}}